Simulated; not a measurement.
{"formula": "K2InSb", "space_group": "Pbcm", "property": "Bader charges", "method": {"name": "r²SCAN+rVV10, with Bader's analysis of the density", "program": "our DFT code", "known_error": "In our tests on over 100 crystals, our DFT code's and VASP's mean charges of an element differed by 0.01 e in the median, and by about 0.3 e at most, in perchlorates, where our DFT code's match a calculation with all the electrons."}, "notes": ["A Bader charge is not an oxidation state: in a salt it's usually smaller, and in an alloy it also counts how the atoms share the space.", "Our own script averages the atoms' charges, and gives any maximum of the density on a bond between two like atoms of a non-metal or metalloid to those atoms.", "Electrons between the atoms, as in an electride, count as an atom's unless the density has a maximum there.", "The values leave out spin–orbit coupling."], "caution": "The crystal's structure or ground state is in some doubt; see the notes after the results.", "values": {"mean_charges_e": {"K": 0.74, "In": -0.15, "Sb": -1.33}, "mean_basin_volumes_Å3": {"K": 23.7, "In": 38.6, "Sb": 53.3}}, "structure": {"cell": {"a": 6.93, "b": 13.585, "c": 5.913}, "sites": [["K", "4d", 0.081, 0.1613, 0.25], ["K", "4d", 0.3271, 0.477, 0.25], ["In", "4c", 0.5794, 0.25, 0], ["Sb", "4d", 0.1799, 0.8946, 0.25]], "relaxed_in": "r²SCAN+rVV10", "starting_structure": "a calculated one, made by putting other elements into a structure from the Materials Project or the Crystallography Open Database and relaxing it with the learned potential PET-OMat"}, "ground_state": {"method": "r²SCAN+rVV10", "program": "our DFT code", "energy_above_hull_meV_per_atom": 6, "magnetic_order": "none"}, "notes_on_the_results": {"notes": ["The remaining notes are on the crystal's structure and ground state.", "The ground state's bands, in r²SCAN+rVV10, touch or overlap only slightly, and that functional can close a real gap.", "Spin–orbit coupling takes the ground state's density of states at the Fermi level from 0.06 to 0.08 per eV per atom."]}, "run_times": {"this_property": ["Our DFT code, r²SCAN+rVV10 single point with Bader charges (16 atoms, 168 k-points): 27 s on 16 vCPUs (Intel Xeon)."]}}